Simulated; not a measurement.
{"formula": "SrZn2As2", "space_group": "P-3m1", "property": "point defect", "of": {"defect": "As vacancy"}, "method": {"name": "r²SCAN supercell at one k-point, searched from several starting structures in PBEsol, corrected for its size, and set against HSE06's band edges", "program": "VASP 6.6.1, with our DFT code for the band edges and the permittivity, and pydefect 0.10.1 for the correction", "known_error": "Seven anion vacancies' levels were 0.6 eV from measured ones on average; formation energies were 0.5 eV off for Schottky and Frenkel pairs, nearly all in halides, and a like calculation of neutral oxygen vacancies was 0.8 eV off."}, "notes": ["Charges from +3 to −3 were calculated, in a supercell of 50 atoms whose images lie 10.3 Å apart. There, at one mean-value k-point, away from Γ, VASP relaxed 23 defect structures with PBEsol, and then, with r²SCAN, the best at each charge that the defect held. A relaxation stops, often at its first step in the second functional, once it is predicted to gain under 4 meV more in the first or 8 meV in the second, and that gain is counted. One that runs out of steps may have up to 50 meV left. The size correction (after Kumagai and Oba) uses a static permittivity of 17 to 20 by axis."], "caution": "Some of these results are doubtful; see the notes after them.", "values": {"host_band_gap_eV": 1.14, "stable_charges": [1, -1, -2], "further_charges_may_be_stable": true, "transition_levels": [{"charges": "+1/-1", "above_valence_band_eV": 0.83, "below_conduction_band_eV": 0.31}, {"charges": "-1/-2", "above_valence_band_eV": 0.84, "below_conduction_band_eV": 0.31}], "formation_energy_with_fermi_level_at_valence_band_top_eV": {"+3": 1.98, "+2": 1.73, "+1": 1.46, "0": 2.37, "-1": 3.12, "-2": 3.96, "-3": 5.2}, "formation_energy_with_fermi_level_in_mid_gap_eV": 2.03, "growth_for_these_energies": {"favours_the_defect": "most", "chemical_potentials_from_elements_at_0_K_eV": {"As": -1.05}, "in_equilibrium_with": ["solid Sr₄Zn₅₁ from the Materials Project", "solid Sr₂ZnAs₂ (structure by analogy)"]}, "opposite_growth": {"chemical_potentials_from_elements_at_0_K_eV": {"As": -0.04}, "in_equilibrium_with": ["solid SrAs₃ from the Materials Project", "solid ZnAs₂ from the Materials Project"], "adds_to_formation_energy_eV": 1.01}, "unpaired_electrons": {"+1": 0, "-1": 0, "-2": 1}, "capture_of_a_carrier": {"charge_before": -1, "captures": "hole", "zero_phonon_line_eV": 0.75, "relaxation_energy_eV": 0.6, "mean_phonon_energy_meV": null, "huang_rhys_factor": null, "classical_barrier_to_nonradiative_capture_eV": null, "emission_peak_if_radiative_eV": null, "emission_width_at_300_K_eV": null}}, "structure": {"cell": {"a": 4.214, "c": 7.271}, "sites": [["Sr", "1a", 0, 0, 0], ["Zn", "2d", "1/3", "2/3", 0.3713], ["As", "2d", "1/3", "2/3", 0.7278]], "relaxed_in": "r²SCAN", "starting_structure": "a calculated one from the Materials Project"}, "ground_state": {"method": "r²SCAN", "program": "our DFT code", "energy_above_hull_meV_per_atom": 0, "magnetic_order": "none"}, "notes_on_the_results": {"notes": ["Aligned by the mean electrostatic potential, HSE06's valence-band top lies 0.19 eV below r²SCAN's, and its conduction-band bottom 0.24 eV above r²SCAN's, whose gap is 0.71 eV with the supercell's settings. Unless it is said below, a deep level stays put while those edges move, so its depth changes by that edge's shift.", "The level (+1/−1) takes more than one electron at once, but there the charge 0 lies 0.08 eV higher, so near that a negative U isn't shown.", "At a charge of +1, its 4 nearest Zn (at first 2.54 to 2.59 Å away) move by up to 0.1 Å outwards and 0.6 Å inwards. At a charge of −1, one Zn atom nearby moves 2.5 Å, into the empty site, and then has 3 Zn at 2.42 to 2.67 Å and 3 Sr at 3.28 to 3.36 Å. At a charge of −2, with one unpaired electron and 45% of the atoms' spin on two Zn, one Zn atom nearby moves 2.5 Å, into the empty site, and then has 3 Zn at 2.42 to 2.54 Å and 3 Sr at 3.17 to 3.22 Å.", "At a charge of +3 it or the atoms near it can rearrange, but the best such structure that was found misses being stable by 0.52 eV where it comes nearest: its 4 nearest Zn (at first 2.54 to 2.59 Å away) move by 0.2 to 0.6 Å outwards.", "At a charge of −1 the defect can capture a hole from the valence-band top, which frees 0.75 eV. The atoms then rearrange, by 22.4 amu^½ Å in mass-weighted distance, and give 0.60 eV to phonons, so the emission peaks at 0.16 eV. Of that relaxation, 0.06 eV is the correction for the cell's size, mostly for the ions' polarisation beyond it. The motion and its forces are only those within the cell. An atom moves by 1.5 Å or more, so that distance is too long if a like site lies nearer. By the forces that set off that motion, the phonons' mean energy is 12 meV, and so the Huang–Rhys factor is 51. That makes the band 0.20 eV wide at half its height in the cold, and 0.42 eV at 300 K. The two states' parabolas cross 0.01 eV up, which is the classical barrier to capture without light. Any error in HSE06's gap passes into these energies. This capture is at the level (0/−1), 0.75 eV above the valence-band top and 0.39 eV below the conduction-band bottom. That isn't among the levels above, since the state at a charge of 0 misses being stable by 0.08 eV where it comes nearest. In that state, with one unpaired electron and 35% of the atoms' spin on two Zn, its 4 nearest Zn (at first 2.54 to 2.59 Å away) move by up to 0.6 Å inwards. One pair of parabolas doesn't describe so long a move, so the phonons' energy, the Huang–Rhys factor and the barrier can't be trusted. By these energies so much of what the capture frees goes to phonons that it would hardly give light, so its peak and width are only for information. In our tests in GaN, this method's emission peaks were 0.15 to 0.9 eV too low.", "At a charge of −1 and −2 it has in effect become Zn on As's site beside a vacancy of Zn. No barrier to that change was calculated, so a plain vacancy may persist, with other levels. Only the nearest neighbours are listed, so longer bonds may be left out.", "The remaining notes are on the crystal's structure and ground state.", "Learned potentials relaxed some other structures of this formula and put them higher, and DFT didn't calculate them, so one may still be lower.", "At its size, the gap in r²SCAN is typically 20 to 40% too narrow, by our tests, and can be under half the real one."]}, "run_times": {"this_property": ["Our DFT code, r²SCAN single point (5 atoms, 144 k-points): 5 s on 4 vCPUs (Intel Xeon 6975P-C).", "Our DFT code, HSE06 single point with band energies (5 atoms, 196 k-points, bands at 2 k-points): 94 s on 16 vCPUs (AMD EPYC 7R43).", "Our DFT code, r²SCAN single point with band energies (5 atoms, 196 k-points, bands at 4 k-points): 3 s on 4 vCPUs (Intel Xeon 6975P-C).", "Our DFT code, r²SCAN DFPT Γ-point phonons, permittivity and Born charges with their ground state (5 atoms, 375 k-points, further k-points of its own for the field's response): 43 s on 16 vCPUs (AMD EPYC).", "pydefect, finite-size charge corrections, 27 runs: 2 to 5 s each on 4 vCPUs, summing to 86 s.", "Its runs, timed or not, include those on the perfect crystal, and any on an element, but not those behind its hull of competing phases."]}}